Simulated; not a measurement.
{"formula": "DyNbO4", "space_group": "I4_1/a", "property": "doping limits", "method": {"name": "r²SCAN supercells of the charged native defects, at one k-point, relaxed in VASP, given their energies by single points in our DFT code, corrected for their size, and set against HSE06's band edges", "program": "VASP 6.6.1 for the supercells' structures, with our DFT code for their energies, our DFT code for the band edges and the permittivity, and pydefect 0.10.1 for the correction", "known_error": "Where two crystals' limits differed by 0.75 eV or more, the one with the lower value had reached the higher measured carrier density in 26 of 26 p-type pairs, mostly against three oxides, and 36 of 47 n-type ones, and in wide gaps the limits can be too hopeful by 0.7 eV or more. Those tests had VASP's energies for the supercells, and not our DFT code's. The cells weren't relaxed again in our DFT code, which would usually change the energies only slightly."}, "notes": ["The limits are from vacancies of Dy, Nb and O; the vacancy of a whole NbO₄ ion; interstitial Dy, Nb and O; the antisites O on Dy, O on Nb, Dy on O, Nb on O, Nb on Dy and Dy on Nb. Net charges are in brackets, with any spin. With its electrons paired, each is taken at its usual charges, or, if it has none, at growing charges of both signs, up to one that is too great for it, and beyond 4 only as far as its ions' full charges lead. Unpaired electrons are tried where one of those states has a level for them. A listed state needn't be the defect's stable one anywhere in the gap, and at a high charge may include carriers that the host traps beside it. No molecular ion was calculated as an interstitial. The supercell has 60 atoms, and its images lie 9.9 Å apart. There, at one mean-value k-point, away from Γ, VASP relaxed 83 defect structures with PBEsol, and then, with r²SCAN, each defect's best at each charge that it held. A relaxation stops, often at its first step in the second functional, once it is predicted to gain under 4 meV more in the first or 8 meV in the second, and that gain is counted. One that runs out of steps may have up to 50 meV left. The size correction (after Kumagai and Oba) uses a static permittivity of 14 to 21 by axis.", "A limit is the Fermi level at which the first of these native defects costs nothing, and says nothing of whether a dopant dissolves or is shallow.", "The remaining notes are on the crystal's structure and ground state.", "Dy is calculated as trivalent, with its 4f electrons held in the core, so their moment and levels are left out. Its PAW file is pslibrary's, regenerated with an added f projector that was set by agreement with VASP.", "The gap in r²SCAN is usually too narrow, but the 4f levels that are left out, above all Pr's and Tb's, can really lie inside a wide gap, and make the real one narrower still."], "caution": "Some of these results are doubtful; see the notes after them.", "structure": {"origin_choice": 2, "cell": {"a": 5.191, "c": 10.965}, "sites": [["Dy", "4a", 0, 0.25, 0.125], ["Nb", "4b", 0, 0.25, 0.625], ["O", "16f", 0.1778, 0.0003, 0.2852]], "relaxed_in": "r²SCAN", "starting_structure": "a calculated one from the Materials Project"}, "values": {"host_band_gap_eV": 5.46, "p_type_limit_above_valence_band_eV": 1.32, "n_type_limit_below_conduction_band_eV": null, "growth_for_these_limits": "the best for each doping"}, "ground_state": {"method": "r²SCAN", "program": "our DFT code", "energy_above_hull_meV_per_atom": 0, "magnetic_order_without_4f_moments": "none"}, "notes_on_the_results": {"notes": ["Aligned by the mean electrostatic potential, HSE06's valence-band top lies 0.70 eV below r²SCAN's, and its conduction-band bottom 0.45 eV above r²SCAN's, whose gap is 4.31 eV with the supercell's settings. The 4f electrons of Dy are held in the core, so any band edge, level or trapping that they would bring is left out. HSE06 can make a gap this wide too narrow, and both limits too hopeful. In our tests the limits were up to 0.7 eV too hopeful in main-group oxides and nitrides, and the gaps fell shortest in salts, while those of titanates and a tantalate were about right. The chemical potentials are bounded by the crystal's competing phases, calculated in our DFT code with r²SCAN at 0 K, and by O₂ at 1000 K and 1 bar, with free energies from CODATA and the NIST-JANAF tables. Any lower form of its own formula is ignored.", "The formation energies and limits are from single points in our DFT code with r²SCAN, at the same k-point, on the structures that VASP relaxed in that functional. The elements' energies are our DFT code's too, as the chemical potentials are. The structures, the spins and the orbitals that decide which states count are VASP's. So are r²SCAN's own gap and band edges above. Our DFT code holds the 4f electrons of Dy in the core too, with an f projector that was set by agreement with VASP.", "p-type limit: 1.32 eV, counted from the valence-band top into the gap. With the Fermi level there, the NbO₄ vacancy (3+) and Nb on Dy (2+) cost nothing. This is in the growth that favours p-type doping most, with chemical potentials, counted from the elements at 0 K, of −8.45 eV for Dy, −8.06 eV for Nb and −1.10 eV for O, in equilibrium with O₂ gas at 1000 K and 1 bar.", "In that growth, with the Fermi level at the valence-band top, the formation energies, in the order in which the donors would pin it, are −3.97 eV for the NbO₄ vacancy (3+), −2.64 eV for Nb on Dy (2+), −2.18 eV for the O vacancy (2+), an uncertain amount for Nb on O (7+), −3.88 eV for Nb on O (6+, spin 1/2), −1.68 eV for Dy on O (5+), −0.36 eV for interstitial Dy (3+), 0.03 eV for Nb on O (5+), 0.68 eV for Dy on O (4+, spin 1/2), 2.16 eV for Nb on O (4+, spin 1/2), 0.95 eV for Nb on Dy (+, spin 1/2), 4.08 eV for O on Nb (4+, spin 3/2), 1.12 eV for the O vacancy (+, spin 1/2), 4.17 eV for Dy on O (3+), 4.52 eV for O on Nb (3+, spin 1), 3.15 eV for interstitial Dy (2+, spin 1/2), 4.88 eV for Nb on O (3+), 5.12 eV for O on Nb (2+, spin 1/2), 5.78 eV for O on Dy (2+, spin 1/2), 7.85 eV for Dy on O (2+, spin 1/2), 8.36 eV for Nb on O (2+, spin 1/2), 6.80 eV for O on Nb (+), 7.00 eV for O on Dy (+), 11.92 eV for Dy on O (+, spin 1) and 11.92 eV for Nb on O (+). Where an amount is called uncertain, the potentials at the distant atoms, on which its correction for the supercell's size is aligned, disagree among themselves. The energy of interstitial Nb (5+) isn't given, since its structure may not be the lowest. The energy of interstitial Nb (4+) isn't given, since its structure may not be the lowest. Around the NbO₄ vacancy (3+), its 8 nearest Dy (at first 3.67 to 3.78 Å away) move about 0.15 Å outwards, and its 4 nearest Nb (at first 3.78 Å away) move about 0.05 Å inwards, counted from where the ion's middle was.", "n-type limit: not settled, since the whole cell rearranged around one form of O on Nb (7−, spin 1), which might pin first. The structures that did settle put it at 0.55 eV or more, counted from the conduction-band bottom into the gap. With the Fermi level at that value, the Dy vacancy (3−) and Dy on Nb (2−) cost nothing. This is with chemical potentials, counted from the elements at 0 K, of −4.35 eV for Dy, −0.42 eV for Nb and −4.03 eV for O, in equilibrium with solid Nb₂O₃ (structure by analogy). The limit depends on how stable solid Nb₂O₃ really is, for which only a predicted structure was used.", "In that growth, with the Fermi level at the conduction-band bottom, the formation energies, in the order in which the acceptors would pin it, are −1.65 eV for the Dy vacancy (3−), −1.10 eV for Dy on Nb (2−), an uncertain amount for the Nb vacancy (5−), −1.38 eV for O on Dy (5−), −0.19 eV for interstitial O (2−), 1.38 eV for O on Dy (4−, spin 1/2), an uncertain amount for the Nb vacancy (4−, spin 1/2), an uncertain amount for O on Nb (7−, spin 1), an uncertain amount for O on Nb (5−), 3.82 eV for O on Dy (3−), an uncertain amount for O on Nb (4−, spin 1/2), 8.54 eV for O on Nb (3−), 2.89 eV for interstitial O (−, spin 1/2), 8.70 eV for Dy on O (3−), 7.22 eV for O on Dy (2−, spin 1/2), 8.07 eV for Dy on O (2−, spin 1/2), 4.70 eV for Nb on O (−), 11.24 eV for O on Nb (2−, spin 1/2), 8.62 eV for Dy on O (−), 10.89 eV for O on Dy (−) and 14.94 eV for O on Nb (−, spin 1). Where an amount is called uncertain, the potentials at the distant atoms, on which its correction for the supercell's size is aligned, disagree among themselves. Where a defect costs more at a greater charge, by these energies it never takes that charge with the Fermi level in the gap. Around the Dy vacancy (3−), its 8 nearest O (at first 2.33 to 2.37 Å away) move about 0.15 Å outwards.", "O on Dy (3+) is left out, since it doesn't hold that charge here, and takes electrons from the valence band or from distant atoms. The Nb vacancy (6−), O on Nb (6−), Nb on O (3−) and Nb on O (2−) are left out, since each doesn't hold that charge here, and gives electrons to the conduction band or to distant atoms. Whether a defect holds a charge was tested only in PBEsol or r²SCAN, so a state that is left out might be held with the Fermi level between r²SCAN's band edge and HSE06's. A hole or an electron in a wide orbital that is made of a band's own states is taken to move with that band's edge from r²SCAN to HSE06. The formation energies above include that change, which is 0.90 eV for Dy on O (3−).", "Another form of this crystal is 3 meV per atom lower, so this one may be unstable to a distortion that this supercell can't hold."]}, "run_times": {"this_property": ["Our DFT code, r²SCAN single point (12 atoms, 75 k-points): 5 s on 4 vCPUs (Intel Xeon).", "Our DFT code, HSE06 single point with band energies (12 atoms, 32 k-points, bands at 3 k-points): 28 s on 16 vCPUs (AMD EPYC).", "Our DFT code, r²SCAN single point with band energies (12 atoms, 128 k-points, bands at 4 k-points): 5 s on 4 vCPUs (Intel Xeon).", "Our DFT code, r²SCAN DFPT Γ-point phonons, permittivity and Born charges with their ground state (12 atoms, 75 k-points): 5.8 min on 4 vCPUs (Intel Xeon 6975P-C).", "pydefect, finite-size charge corrections, 136 runs: 1 to 3 s each on 4 vCPUs, summing to 5.0 min.", "Our DFT code, r²SCAN single point, 49 runs (1 k-point): from 6 s (61 atoms, charged cell) to 47 s (60 atoms, spin-polarised, charged cell) on 16 vCPUs (Intel Xeon), summing to 11 min.", "Its runs, timed or not, include those on the perfect crystal, and any on an element, but not those behind its hull of competing phases."]}}